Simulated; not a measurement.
{"formula": "Fe5Ir", "space_group": "Cmmm", "property": "magnetic ground state among collinear orders", "method": {"name": "r²SCAN", "program": "dft", "known_error": "On metals of V to Ni other than oxides and halides in our tests, it told rightly whether a magnet has a net moment or is an antiferromagnet in 82 of 96, made strong magnets' net moments 14% too large on average, and gave moments to 13 of 22 that have no magnetic order. Its competing phases and elements may have used one too. Put on one zero, their energies agreed within 0.13 meV per atom in nine of ten, but about one magnetic run in fifty ended in another state."}, "notes": ["The moments are spins alone, and a site's is that within a sphere whose radius is about 0.4 of its atom's shortest bond.", "A label such as Fe1 counts that element's sites, in the structure's order.", "The values with spin–orbit coupling rest on a further run, with no atom moved and the spins started along c. All the others leave it out.", "Moments that are too large can reverse the polarisation's sign, as they do in iron.", "r²SCAN puts the magnetic metals Cr, Fe and Co too low in energy beside many of their compounds, so one that has been made can seem unstable, most of all where that element is among its competing phases.", "In our tests r²SCAN made most magnetic metals' net moments too large, a few by over half. A weak moment can be several times too large, and even a large one may not be real.", "The magnetic orders were compared without spin–orbit coupling, which is strong on Ir, and can change which is lowest."], "caution": "Some of these results are doubtful; see the notes after them.", "structure": {"cell": {"a": 4.121, "b": 8.767, "c": 4.106}, "sites": [["Fe", "2a", 0, 0, 0], ["Fe", "4i", 0, 0.3301, 0], ["Fe", "4j", 0, 0.168, 0.5], ["Ir", "2c", 0.5, 0, 0.5]], "relaxed_in": "r²SCAN", "starting_structure": "a calculated one from the Alexandria database"}, "values": {"magnetic_order": "ferromagnetic", "kind_of_order_is_decided_in_this_method": true, "net_moment_μB_per_formula_unit": 14.63, "magnetisation_T": 2.3, "site_moments_μB": {"Fe1": 2.88, "Fe2": 2.92, "Fe3": 2.91, "Ir": 0.77}, "spin_polarisation_at_fermi_level_percent": -44, "with_spin_orbit": {"sizes_of_spin_moments_μB": {"Fe": 2.9, "Ir": 0.74}, "net_spin_moment_μB_per_formula_unit": 14.53}, "without_it_on_the_same_k_points": {"sizes_of_spin_moments_μB": {"Fe": 2.9, "Ir": 0.77}, "net_spin_moment_μB_per_formula_unit": 14.58}, "list_of_orders": [{"order": "parallel spins", "energy_meV_per_magnetic_atom": 0}, {"order": "spins opposed in half of the Fe2–Fe2 pairs at 2.49 Å, none of the Fe2–Fe3 pairs at 2.50 Å, half of the Fe3–Fe3 pairs at 2.51 Å and none of the Fe1–Fe3 pairs at 2.53 Å", "energy_meV_per_magnetic_atom": 167}, {"order": "spins opposed in none of the Fe2–Fe2 pairs at 2.49 Å, half of the Fe2–Fe3 pairs at 2.50 Å, none of the Fe3–Fe3 pairs at 2.51 Å and half of the Fe1–Fe3 pairs at 2.53 Å", "energy_meV_per_magnetic_atom": 181}, {"order": "spins opposed in all of the Fe2–Fe2 pairs at 2.49 Å, half of the Fe2–Fe3 pairs at 2.50 Å, none of the Fe3–Fe3 pairs at 2.51 Å and half of the Fe1–Fe3 pairs at 2.53 Å", "energy_meV_per_magnetic_atom": 286}]}, "ground_state": {"method": "r²SCAN", "program": "dft", "energy_above_hull_meV_per_atom": 2}, "notes_on_the_results": {"notes": ["By their coarse meshes of k-points, the list's energies can be several meV off.", "The polarisation is averaged over about 0.1 eV, and is negative since it favours the minority spin.", "This is the lowest state found from 28 collinear starts. The list's distances and energies, per Fe, are from rougher runs with fewer k-points, on the structure relaxed from parallel spins. With the two compared states relaxed and with the full k-points, the best other state lies 153 meV per Fe higher. The list leaves out further states, from +196 up."]}}